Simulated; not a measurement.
{"formula": "Ag2S", "space_group": "Cmcm", "property": "infrared spectrum", "method": {"name": "r²SCAN, from the harmonic vibrations at Γ and the Born charges", "program": "dft", "known_error": "In our tests of r²SCAN on 200 measured infrared and Raman lines of 41 crystals, half of the frequencies were within 1.6% and nine in ten within 7%, soft ones worst, but no intensity was compared with a measurement."}, "notes": ["By symmetry, the optical modes are 2Ag + 2B1g + 2B3g, seen in Raman spectra alone; 3B1u + 3B2u + 2B3u, seen in infrared spectra alone; and Au, seen in neither.", "Only a few kinds of bond are examined in naming a mode's motion, so it may also stretch others.", "The lines are at their harmonic, transverse frequencies. Stability away from Γ wasn't calculated. Intensities are areas, averaged over directions and for a mole of the formula as it's written. A relative one has the largest as 100, and is null where symmetry forbids the line. Brackets give the direction of the field that is absorbed. Only the main shares of the kinetic energy are given.", "The remaining notes are on the crystal's structure and ground state.", "r²SCAN puts Cu's and Ag's filled d levels too high, so such a compound's gap is typically 0.6 to 1.1 eV too narrow, and can close."], "caution": "The crystal's structure or ground state is in some doubt; see the notes after the results.", "values": {"infrared_active_lines": 8, "strongest_line_cm-1": 250, "its_intensity_km_per_mol": 128, "total_intensity_km_per_mol": 350, "highest_polar_longitudinal_frequency_cm-1": 302, "lines": [{"frequency_cm-1": 33, "symmetry": "B1u (∥ c)", "relative_intensity": 0, "raman_active": false, "kinetic_energy": "Ag 100%"}, {"frequency_cm-1": 35, "symmetry": "B3g", "relative_intensity": null, "raman_active": true, "kinetic_energy": "Ag 100%"}, {"frequency_cm-1": 41, "symmetry": "B1g", "relative_intensity": null, "raman_active": true, "kinetic_energy": "Ag 75%, S 25%"}, {"frequency_cm-1": 45, "symmetry": "B1u (∥ c)", "relative_intensity": 8, "raman_active": false, "kinetic_energy": "Ag 80%, S 20%"}, {"frequency_cm-1": 49, "symmetry": "Au", "relative_intensity": null, "raman_active": false, "kinetic_energy": "Ag 100%"}, {"frequency_cm-1": 49, "symmetry": "B2u (∥ b)", "relative_intensity": 0, "raman_active": false, "kinetic_energy": "Ag 100%"}, {"frequency_cm-1": 49, "symmetry": "Ag", "relative_intensity": null, "raman_active": true, "kinetic_energy": "Ag 98%"}, {"frequency_cm-1": 66, "symmetry": "B3u (∥ a)", "relative_intensity": 5, "raman_active": false, "kinetic_energy": "Ag 88%"}, {"frequency_cm-1": 105, "symmetry": "B2u (∥ b)", "relative_intensity": 22, "raman_active": false, "kinetic_energy": "Ag 81%, S 19%"}, {"frequency_cm-1": 220, "symmetry": "Ag", "relative_intensity": null, "raman_active": true, "kinetic_energy": "S 98%", "motion": "stretches Ag–S"}, {"frequency_cm-1": 250, "symmetry": "B3u (∥ a)", "relative_intensity": 100, "raman_active": false, "kinetic_energy": "S 75%, Ag 25%", "motion": "stretches Ag–S"}, {"frequency_cm-1": 251, "symmetry": "B1g", "relative_intensity": null, "raman_active": true, "kinetic_energy": "S 75%, Ag 25%", "motion": "stretches Ag–S"}, {"frequency_cm-1": 260, "symmetry": "B3g", "relative_intensity": null, "raman_active": true, "kinetic_energy": "S 100%", "motion": "stretches Ag–S"}, {"frequency_cm-1": 275, "symmetry": "B2u (∥ b)", "relative_intensity": 77, "raman_active": false, "kinetic_energy": "S 68%, Ag 32%", "motion": "stretches Ag–S"}, {"frequency_cm-1": 287, "symmetry": "B1u (∥ c)", "relative_intensity": 60, "raman_active": false, "kinetic_energy": "S 67%, Ag 33%", "motion": "stretches Ag–S"}]}, "structure": {"cell": {"a": 4.759, "b": 6.964, "c": 7.379}, "sites": [["Ag", "4a", 0, 0, 0], ["Ag", "4c", 0, 0.3872, 0.25], ["S", "4c", 0, 0.7751, 0.25]], "relaxed_in": "r²SCAN", "starting_structure": "a measured one from the Crystallography Open Database"}, "ground_state": {"method": "r²SCAN", "program": "dft", "energy_above_hull_meV_per_atom": 0, "magnetic_order": "none"}, "notes_on_the_results": {"notes": ["The Born charges, as means over directions and each element's atoms, are 0.90 for Ag and −1.81 for S. A line's dipole needn't follow from the mean Born charges, since their principal values run from 0.53 to 1.39 for Ag.", "The remaining notes are on the crystal's structure and ground state.", "Its volume ends 8% larger than in the measured structure from which it began, which is beyond the usual error.", "The crystal's relaxation began in space group P2_1/c with 12 atoms in the primitive cell, and ended within 0.03 Å of the higher symmetry of space group Cmcm.", "Only estimates put some other structures of this formula higher, so one may still be lower. They rest partly on a stored DFT result in the DFT code's r²SCAN+rVV10, shifted by a fit to the scale of the DFT code's r²SCAN, and partly on a structure that a learned potential relaxed, and DFT didn't."]}, "run_times": {"this_property": ["r²SCAN DFPT Γ-point phonons, permittivity and Born charges with their ground state (6 atoms, 144 k-points, 600-point k-mesh for the density and further k-points of its own for the field's response): 37 s on 16 vCPUs (AMD EPYC)."]}}